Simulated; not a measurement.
{"formula": "CsRb5Bi2", "space_group": "P3m1", "property": "band gap", "method": {"name": "HSE06, without phonons or spin–orbit coupling, but for the values that name the coupling", "program": "dft", "known_error": "In our tests on 27 semiconductors to which it gave under 1 eV, HSE06 missed the measured gap by 0.2 eV on average."}, "notes": ["The change that spin–orbit coupling makes to the gap is from HSE06 made self-consistent with it.", "In our tests on 16 gaps under 4 eV, HSE06 with the coupling was 0.2 eV narrower than measured on average, and it can be 1 eV narrower in an ionic crystal."], "caution": "Some of these results are doubtful; see the notes after them.", "values": {"band_gap_eV": 0.3, "gap_type": "indirect", "valence_top_at": "M", "conduction_bottom_at": "Γ", "least_direct_gap_eV": 0.46, "least_direct_gap_at": "Γ", "band_gap_with_spin_orbit_eV": 0.0}, "structure": {"cell": {"a": 6.426, "c": 11.464}, "sites": [["Cs", "1a", 0, 0, 0], ["Rb", "1a", 0, 0, 0.3317], ["Rb", "1b", "1/3", "2/3", 0.4962], ["Rb", "1b", "1/3", "2/3", 0.8303], ["Rb", "1c", "2/3", "1/3", 0.1688], ["Rb", "1c", "2/3", "1/3", 0.6545], ["Bi", "1a", 0, 0, 0.6601], ["Bi", "1b", "1/3", "2/3", 0.1675]], "relaxed_in": "r²SCAN+rVV10", "starting_structure": "a calculated one from the Open Quantum Materials Database"}, "ground_state": {"method": "r²SCAN+rVV10", "program": "dft", "energy_above_hull_meV_per_atom": 19, "band_gap_eV": 0.15, "band_gap_with_spin_orbit_eV": 0.0, "magnetic_order": "none"}, "notes_on_the_results": {"notes": ["With the coupling, any gap is under 0.05 eV.", "The remaining notes are on the crystal's structure and ground state.", "Spin–orbit coupling takes the ground state's density of states at the Fermi level from 0.00 to 0.77 per eV per atom."]}, "run_times": {"this_property": ["HSE06 single point with band energies, 6 runs (8 atoms): from 20 s (18 k-points, bands at 4 k-points) to 74 s (75 k-points, bands at 5 k-points) on 16 vCPUs, summing to 4.0 min.", "HSE06+SOC single point with band energies (8 atoms, 36 k-points, bands at 1 k-point): 1.8 min on 32 vCPUs (Intel Xeon).", "Together these used 2.0 vCPU-hours."]}}